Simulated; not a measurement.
{"formula": "MgCdCo2F8", "space_group": "Cmmm", "property": "effective masses", "method": {"name": "r²SCAN+U without spin–orbit coupling or phonons, as the bare bands' conductivity masses, averaged over each edge's carriers at 300 K", "program": "The DFT code and BoltzTraP2 26.3.1"}, "notes": ["A carrier's mass is the harmonic mean over directions.", "The distance to the next band is the least at one k-point, among the states within 0.1 eV of the edge.", "The masses are averaged over magnetic domains.", "The moments are held in their order, which a real crystal may have lost at 300 K. Another order, even of nearly the same energy, can halve or double a heavy mass.", "Values are capped at 50 mₑ. A heavier mass is only rough, and the interpolation's noise can make it far too light.", "These masses can depend strongly on the U, and with the same U two codes differed by a quarter in one of our tests. Real carriers in such a crystal may hop as small polarons, which are left out.", "The remaining notes are on the crystal's structure and ground state.", "In our tests on five chlorides and bromides, the gap in r²SCAN with a U was up to 1.5 eV too narrow. We have tested no fluoride, whose gap may be several eV too narrow.", "r²SCAN+U can choose the wrong magnetic order, or give one to a crystal that really has none."], "caution": "Some of these results are doubtful; see the notes after them.", "structure": {"cell": {"a": 6.711, "b": 6.788, "c": 6.491}, "sites": [["Mg", "2a", 0, 0, 0], ["Cd", "2d", 0, 0, 0.5], ["Co", "4l", 0, 0.5, 0.2405], ["F", "4i", 0, 0.2992, 0], ["F", "4j", 0, 0.3203, 0.5], ["F", "8o", 0.2002, 0, 0.2261]], "relaxed_in": "r²SCAN+U (U = 2.3 eV on Co)", "starting_structure": "a calculated one from the Alexandria database"}, "values": {"electron_mass_mₑ": 0.55, "electron_masses_by_direction_mₑ": {"along b": 0.54, "along c": 0.55, "along a": 0.56}, "electron_density_of_states_mass_mₑ": 0.54, "effective_density_of_conduction_states_at_300_K_per_cm3": 1e+19, "distance_to_the_next_conduction_band_of_its_spin_eV": 0.31, "hole_mass_mₑ": "over 50", "hole_masses_by_direction_mₑ": {"along a": 48, "along c": "over 50", "along b": "over 50"}, "hole_density_of_states_mass_mₑ": 28, "effective_density_of_valence_states_at_300_K_per_cm3": 3.6e+21, "distance_to_the_next_valence_band_of_its_spin_eV": 0.0}, "ground_state": {"method": "r²SCAN+U", "program": "dft", "energy_above_hull_meV_per_atom": 26, "magnetic_order": "antiferromagnetic"}, "notes_on_the_results": {"notes": ["Holes: 48.3 mₑ along a, 71 along c and 78 along b, with a harmonic mean of 63. Their density-of-states mass, with all bands and valleys, is 27.5 mₑ. At the edge's own wavevector, the next band of its spin lies 0.05 eV lower. Among the states within 0.1 eV of the edge, that vertical distance falls to zero.", "The magnetic cell is twice as large as the crystal's primitive cell. That folds the bands, so the next band can be the same one, brought from another wavevector."], "on_the_method": {"known_error": "We have no test on magnets or on bands as narrow as its holes', whose masses depend strongly on the functional and the U, and whose real carriers often hop as small polarons."}}, "run_times": {"this_property": ["r²SCAN+U single point with band energies, 5 runs (24 atoms, 128 k-points, spin-polarised): from 25 s (bands at 63 k-points) to 98 s (bands at 320 k-points) on 16 vCPUs, summing to 4.8 min.", "BoltzTraP2, band interpolation and Boltzmann transport (24 atoms, 12 bands, 270 irreducible k-points): 6 s on 4 vCPUs (AMD EPYC).", "Together these used 77 vCPU-minutes."]}}